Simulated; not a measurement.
{"formula": "Na2Sb4O7", "space_group": "C2/c", "property": "elastic stiffness", "method": {"name": "r²SCAN, from the stresses under strains of about 1% with the atoms relaxed, at 0 K", "program": "dft", "known_error": "In our tests of r²SCAN on semiconductors and insulators without moments, the bulk modulus was typically 6% from the measured one (167 crystals), and the shear modulus 4%, mostly too high (57)."}, "notes": ["The constants are the independent ones, in Voigt's notation, with x along a and y in the plane of a and b.", "The first three moduli are a polycrystal's, as Hill's means of Reuss's and Voigt's bounds, and they give the sound speeds and the Debye temperature. The hydrostatic bulk modulus is a single crystal's, in the limit of zero pressure. The minimum conductivity is Cahill's estimate of what vibrations alone would carry in the same solid fully disordered, at high temperature, and isn't the crystal's.", "An elastically stable crystal can still have unstable vibrations.", "The values leave out spin–orbit coupling.", "The remaining notes are on the crystal's structure and ground state.", "The gap in r²SCAN is typically 20 to 30% too narrow, by our tests."], "caution": "Some of these results are doubtful; see the notes after them.", "values": {"bulk_modulus_GPa": 23.0, "shear_modulus_GPa": 14.2, "young_modulus_GPa": 35.4, "poisson_ratio": 0.24, "elastically_stable": true, "elastic_constants_GPa": {"C11": 36.4, "C12": 9.9, "C13": 8.4, "C22": 41.4, "C23": 27.8, "C33": 66.4, "C44": 22.8, "C55": 14.4, "C66": 13.9, "C15": -8.2, "C25": 0.7, "C35": -13.7, "C46": -3.3}, "density_g_per_cm3": 4.49, "hydrostatic_bulk_modulus_GPa": 19.7, "bulk_modulus_bounds_GPa": [19.7, 26.3], "shear_modulus_bounds_GPa": [11.7, 16.8], "universal_anisotropy_index": 2.5, "bulk_over_shear_modulus": 1.62, "young_moduli_along_x_y_z_GPa": [27.9, 23.0, 32.3], "linear_compressibilities_along_x_y_z_per_TPa": [29.0, 6.75, 14.8], "longitudinal_sound_speed_km_per_s": 3.06, "transverse_sound_speed_km_per_s": 1.78, "mean_sound_speed_km_per_s": 1.97, "debye_temperature_K": 223, "minimum_lattice_thermal_conductivity_W_per_m_K": 0.53}, "measured": ["Measured: density 4.58 g/cm³."], "structure": {"cell": {"a": 11.259, "b": 16.712, "c": 5.688, "beta": 117}, "sites": [["Na", "8f", 0.0801, 0.0931, 0.0731], ["Sb", "8f", 0.1421, 0.2453, 0.682], ["Sb", "8f", 0.214, 0.4318, 0.2758], ["O", "4e", 0, 0.8044, 0.25], ["O", "8f", 0.1357, 0.1357, 0.4932], ["O", "8f", 0.2067, 0.3158, 0.0422], ["O", "8f", 0.1935, 0.0131, 0.8996]], "relaxed_in": "r²SCAN", "starting_structure": "a measured one from the Crystallography Open Database"}, "ground_state": {"method": "r²SCAN", "program": "dft", "energy_above_hull_meV_per_atom": 0, "magnetic_order": "none"}, "notes_on_the_results": {"notes": ["The crystal is so anisotropic that its polycrystal's shear modulus, and what follows from that, is only a rough guide."]}, "run_times": {"this_property": ["r²SCAN relaxation in a fixed cell for the elastic constants, 9 runs (26 atoms, 45 k-points): from 18 s (1 step) to 41 s (7 steps) on 16 vCPUs (AMD EPYC), summing to 4.4 min."]}}